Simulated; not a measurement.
{"formula": "La3Co3Bi", "space_group": "P2_1/m", "property": "relaxed structure and formation energy", "method": {"name": "r²SCAN", "program": "dft", "known_error": "On magnetic metals in our tests, it missed measured formation enthalpies by 0.08 eV per atom and volumes by 2% on average. Its competing phases and elements may have used any of our builds. Put on one zero, their energies agreed within 0.13 meV per atom in nine of ten, but about one magnetic run in fifty ended in another state."}, "notes": ["A learned potential took the relaxation's first steps, and DFT finished it. No distortion of lower symmetry was looked for, except any that an order of spins or orbitals brings, so the crystal may be unstable against one.", "The values with spin–orbit coupling rest on a further run, with no atom moved and the spins started along c. All the others leave it out.", "The hull is built from a list of measured and predicted phases of these elements, in the same method. Most of those were relaxed by a learned potential and then loosely by DFT, which in a few left the potential's cell as it was.", "In our tests the cohesive energies of 22 transition metals missed by 0.4 eV per atom on average, and a compound carries its elements' errors in proportion.", "Without spin–orbit coupling, which lowers free atoms of Tl, Pb, Bi and Po, the cohesive energy is too high.", "The states at the Fermi level are averaged over about 0.1 eV.", "A label such as La1 counts that element's sites, in the structure's order.", "The formation energy is relative to double hcp La, ferromagnetic fcc Co (lower in r²SCAN than its usual form) and rhombohedral Bi.", "Our list of phases has no other structure of this formula, so none was compared.", "r²SCAN puts the magnetic metals Cr, Fe and Co too low in energy beside many of their compounds, so one that has been made can seem unstable, most of all where that element is among its competing phases. In our tests, the formation energies of CoSb, Co₂P, Zr₂Co, HfCo₂, FeGe, FeSi and Cr₃Si lay about 0.1 to 0.2 eV per atom above measured ones, but those of Pt's alloys with Cr or Fe (CrPt₃, FePt, FePt₃ and Fe₃Pt) lay about as far below.", "r²SCAN can give a metal moments that are too large, or that the real one lacks, and can choose the wrong order."], "structure": {"cell": {"a": 9.576, "b": 4.393, "c": 9.73, "beta": 119.05}, "sites": [["La", "2e", 0.0688, 0.25, 0.3861], ["La", "2e", 0.3109, 0.25, 0.9347], ["La", "2e", 0.6174, 0.25, 0.6855], ["Co", "2e", 0.1355, 0.25, 0.138], ["Co", "2e", 0.8675, 0.25, 0.0131], ["Co", "2e", 0.9722, 0.25, 0.8499], ["Bi", "2e", 0.6667, 0.25, 0.3308]], "relaxed_in": "r²SCAN", "before_relaxation": {"source": "a calculated one from the Alexandria database", "space_group": "P6_3/m", "cell": {"a": 9.678, "c": 4.334}, "sites": [["La", "6h", 0.3756, 0.0652, 0.25], ["Co", "6h", 0.0073, 0.864, 0.25], ["Bi", "2c", "1/3", "2/3", 0.25]]}}, "values": {"formation_energy_eV_per_atom": -0.308, "energy_above_hull_meV_per_atom": 116, "cohesive_energy_eV_per_atom": 4.34, "band_gap_eV": 0.0, "states_at_fermi_level_per_eV_per_atom": 0.64, "unenhanced_sommerfeld_coefficient_mJ_per_K2_per_mol_of_atoms": 1.51, "density_g_per_cm3": 7.45, "volume_Å3_per_atom": 25.56, "magnetic_order": "antiferromagnetic", "kind_of_order_is_decided_in_this_method": true, "net_moment_μB_per_formula_unit": 0.0, "formation_energy_with_spin_orbit_eV_per_atom": -0.303, "band_gap_with_spin_orbit_eV": 0.0, "states_at_fermi_level_with_spin_orbit_per_eV_per_atom": 0.65, "dimensions_of_bonding": 3, "is_polar": false, "nearest_neighbours_Å": {"Co–Co": 2.24, "La–Co": 2.78, "La–Bi": 3.44}, "neighbours": {"La1, La2 and La3": "4 Co at 2.78 to 3.18 Å, 3 Bi at 3.44 to 3.70 Å and 2 La at 3.78 to 3.88 Å", "Co1 and Co3": "6 Co at 2.24 to 2.64 Å and 4 La at 2.78 to 3.16 Å", "Co2": "6 Co (1 at 2.24, 1 at 2.25 and 4 at 2.64 Å, the nearest two 66° apart) and 4 La (1 at 2.91, 2 at 2.97 and 1 at 3.18 Å)", "Bi": "9 La at 3.44 to 3.70 Å"}, "lowest_mixture_of_other_formulas": [{"formula": "La3CoBi", "space_group": "Pnma", "share_of_atoms": 0.714, "formation_energy_eV_per_atom": -0.593, "structure_is_by_analogy": true}, {"formula": "Co", "share_of_atoms": 0.286}], "energy_above_that_mixture_meV_per_atom": 116}, "notes_on_the_results": {"notes": ["The crystal's relaxation began in space group P6_3/m with 14 atoms in the primitive cell, and didn't keep that symmetry."]}, "run_times": {"relaxation_and_ground_state": ["The learned potential PET-OMat, first guess at the structure, which DFT may not use (14 atoms): 10 s on 4 vCPUs (AMD EPYC).", "r²SCAN single point, 2 runs (14 atoms): 24 s (144 k-points, light settings) and 39 s (54 k-points, spin-polarised) on 4 vCPUs (Intel Xeon).", "r²SCAN single point, 20 runs (spin-polarised): from 7 s (14 atoms, 160 k-points, light settings) to 3.1 min (28 atoms, 80 k-points, light settings) on 16 vCPUs, summing to 23 min.", "r²SCAN relaxation, 3 runs (spin-polarised): from 37 s (14 atoms, 144 k-points, 6 steps) to 28 min (28 atoms, 198 k-points, 14 steps) on 16 vCPUs (Intel Xeon), summing to 38 min.", "r²SCAN single point with band energies (28 atoms, 198 k-points, bands at 124 k-points, spin-polarised): 5.8 min on 16 vCPUs (Intel Xeon).", "r²SCAN single point with density of states (28 atoms, 30 k-points, 240-point k-mesh for the density of states, spin-polarised): 54 s on 16 vCPUs (AMD EPYC).", "r²SCAN+SOC single point with density of states (28 atoms, 30 k-points, 240-point k-mesh for the density of states): 9.0 min on 16 vCPUs (Intel Xeon).", "Together these used 20 vCPU-hours."]}}